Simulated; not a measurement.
{"step": "CH3CH* + O* → CH2CH* + OH*", "face": "Ir(111)", "about": "Part of a network of reactions for the thermal atomic layer deposition of Ir on itself. The slab was cut from the crystal at rev-vdW-DF2's lattice (a = 3.859 Å), and is 11.1 Å thick, with its lowest 67% of atoms held. In rev-vdW-DF2's tests of this slab with Cl, CO and an adatom, a finer k-mesh than the energies' moved an energy of adsorption by up to 0.02 eV (1.0%), a wider cell (where the site was the same) by 0.05 eV (2.3%), and more held layers by 0.06 eV (2.9%), where the percentages are of those energies' mean size.", "method": "Plane-wave PAW DFT in our DFT code. rev-vdW-DF2 made the structures and vibrations, from starts that learned potentials proposed, and r²SCAN+rVV10, optB88-vdW and RPBE are single points on those structures. optB88-vdW is close kin to rev-vdW-DF2, so their agreement shows little, and RPBE has no dispersion, so it binds large fragments too weakly. A star marks what is adsorbed. Each fragment is alone in its cell on a clean face, where a film that grows is crowded and rough. Energies are electronic, with no zero-point energy unless they say so. The slab is Ir96, with its lowest 64 atoms held, in a cell of 1.03 nm² by 27.5 Å, with a dipole correction. Its k-mesh is 2×2 shifted for structures and 3×3 shifted for energies, which are extrapolated from a Gaussian smearing of 0.2 eV. Each energy had a search for lower electronic states. rev-vdW-DF2's also tested for a magnet, and the other methods have spin only where it found one. Wavenumbers are with the slab held still, so by the reduced mass the stretch of a bond to one of its atoms is too low, by up to about half where that atom is much the lighter. Reactants and products are each at their lowest found, and apart, from runs that aren't among those timed here. Atoms count as bonded within 1.22 times the sum of their covalent radii plus 0.1 Å, and hollows of different stacking aren't told apart.", "search": "The learned potential PET-MAD began 18 scans and 40 guesses with the bonds half made, and refined the lowest, which it also tried at 24 other places. DFT tried 3 of the lowest paths, and a lower one may exist. Moves between sites and conformers are taken to be faster than the step. One calculator jumped between all these structures, which is the likely cause of any warning on its trajectory's energy.", "known_errors": ["Against 15 barriers of small molecules on Ru, Rh, Ir and NiAl, derived from measurements (three are those of functionals that match molecular beams, one of them RPBE), the mean absolute error was 0.41 eV (46% of the mean size) in rev-vdW-DF2, 0.50 (55%) in r²SCAN+rVV10, 0.35 (39%) in optB88-vdW and 0.16 (18%) in RPBE. On average rev-vdW-DF2 put the 7 from the gas 0.56 eV (77%) too low, the 5 splittings on the surface 0.29 eV (31%) too low and the 3 recombinations 0.28 eV (22%) too high. In rev-vdW-DF2, 29 differences between them of over 0.2 eV (0.87 on average) were 58% off, and 86% had the right sign. So rev-vdW-DF2 missed our pass mark (0.2 eV and 25%, with differences under 50% off and 85% right in sign). RPBE met it. Trends between faces are barely tested. No measured case had a halogen, a precursor or a large ligand, or was on Mo or a silicide.", "A random 162 steps were searched again on PET-MAD alone, about three times as hard and from another seed. In rev-vdW-DF2 its top was over 0.1 eV lower (about 14% of a typical barrier) in 24, and that much higher in 11. Only 10 of the lower ones were converged saddles that lead to the products, and those were at most 0.5 eV lower.", "As a test of the program alone, VASP made r²SCAN+rVV10 single points on the same structures for 1099 steps of smaller fragments without spin. Its barriers differed from our DFT code's by a mean 0.004 eV (0.6% of their mean size), and by at most 0.03."], "outcome": "The top is a saddle that was converged on DFT's forces, with a negative curvature along its mode. DFT relaxations from its two sides gave the structures before and after it. Those could stop at 0.05 eV/Å, so either may be a shelf and no true minimum.", "top_above_the_reactants_eV": {"rev-vdW-DF2": 1.07, "r²SCAN+rVV10": 1.1, "optB88-vdW": 1.06, "RPBE": 1.09, "range": "0.04 eV, 4% of their mean size (0.04 eV without RPBE)"}, "reaction_energy_eV": {"rev-vdW-DF2": -0.06, "r²SCAN+rVV10": -0.09, "optB88-vdW": -0.01, "RPBE": 0.03, "range": "0.12 eV, of values near zero (0.08 eV without RPBE)", "signs": "too near zero to tell"}, "rates": {"about": "By transition-state theory, at kT/h over the highest in free energy of the top and the two sides, with no tunnelling, diffusion or count of equivalent paths. Where two fragments meet, a constant is per site, and is to be multiplied by both coverages. The adsorbate's atoms vibrate harmonically on a rigid slab, with imaginary modes and those under 50 cm⁻¹ raised to that, which understates the entropy of what is loosely bound.", "°C": [200, 300, 400], "forward": {"rev-vdW-DF2_zero_point_change_to_the_top_eV": -0.12, "rev-vdW-DF2_prefactor_over_the_top_at_300_°C_per_s": "5.5e+12", "log10_rate_constant_per_s": {"rev-vdW-DF2": [2.6, 4.4, 5.7], "r²SCAN+rVV10": [2.3, 4.1, 5.4], "optB88-vdW": [2.7, 4.5, 5.8], "RPBE": [2.4, 4.2, 5.5], "range": [0.4, 0.4, 0.4], "range_without_RPBE": [0.4, 0.4, 0.4]}}, "backward": {"rev-vdW-DF2_zero_point_change_to_the_top_eV": -0.12, "rev-vdW-DF2_prefactor_over_the_top_at_300_°C_per_s": "1.3e+13", "log10_rate_constant_per_s": {"rev-vdW-DF2": [2.4, 4.3, 5.6], "r²SCAN+rVV10": [1.7, 3.7, 5.2], "optB88-vdW": [3.0, 4.8, 6.1], "RPBE": [3.1, 4.9, 6.1], "range": [1.4, 1.2, 0.9], "range_without_RPBE": [1.3, 1.1, 0.9]}}}, "in_rev-vdW-DF2": {"apart": {"CH3CH*": "C to 2 Ir", "O*": "O to 3 Ir", "CH2CH*": "C to 2 Ir; C to 1 Ir", "OH*": "O to 2 Ir"}, "along_the_path": {"before": {"eV_against_the_top_on_the_structures_mesh": -0.79, "parting_C3–H6_Å": 1.11, "forming_H6–O7_Å": 3.14, "bonded": "C to 1 Ir; O to 3 Ir"}, "top": {"eV_against_the_top_on_the_structures_mesh": 0.0, "parting_C3–H6_Å": 1.43, "forming_H6–O7_Å": 1.21, "bonded": "C to 1 Ir; O to 3 Ir"}, "after": {"eV_against_the_top_on_the_structures_mesh": -0.28, "parting_C3–H6_Å": 2.17, "forming_H6–O7_Å": 0.99, "bonded": "C to 1 Ir; O to 2 Ir"}}, "at_the_top": {"bonds_to_the_slab_Å": {"C1–Ir(s)": [1.98], "O7–Ir(s)": [2.1, 2.12, 2.26]}, "own_bonds_Å": {"C1–H2": 1.1, "C1–C3": 1.39, "C3–H4": 1.1, "C3–H5": 1.1, "H6–O7": 1.21}, "bader_charge_e": -0.63, "bader_charges_e": {"C1": -0.14, "H2": 0.05, "C3": -0.16, "H4": 0.05, "H5": 0.04, "H6": 0.43, "O7": -0.9}, "work_function_eV": {"clean": 5.75, "with_it": 5.17}, "d_band_centre_of_the_bonded_atoms_when_clean_eV": -2.13, "largest_move_of_a_slab_atom_Å": 0.18, "wavenumbers_cm-1": "1191i 112 150 236 294 338 406 527 537 630 834 926 977 1132 1206 1238 1319 1455 2975 2980 3068", "structure_Å": "C1 0.00 0.00 2.13; H2 -0.08 -1.01 2.57; C3 -0.32 1.05 2.99; H4 0.01 2.07 2.75; H5 -0.47 0.83 4.05; H6 -1.58 1.28 2.35; O7 -2.35 1.57 1.47; Ir(s) 0.32 0.04 0.18; Ir(s) -1.07 2.44 0.01; Ir(s) -2.46 0.02 0.04; Ir(s) -3.86 2.45 0.03"}}, "run_times": ["a search for a fragment's poses with the learned potential PET-MAD (102 atoms): 210 s on 16 vCPUs (AMD EPYC).", "a search for a step's saddles with the learned potential PET-MAD (103 atoms): 1,683 s on 16 vCPUs (AMD EPYC).", "rev-vdW-DF2 search for a saddle and its ends in our DFT code, with the learned potential PET-MAD choosing the steps (103 atoms): 716 s on 16 vCPUs (AMD EPYC).", "rev-vdW-DF2 relaxation of a slab in our DFT code (96 atoms): 58 s on 16 vCPUs (AMD EPYC).", "rev-vdW-DF2 single point on a slab in our DFT code, with a search for lower electronic states, 3 runs (96 to 103 atoms): 30 to 457 s each on 16 vCPUs (AMD EPYC).", "r²SCAN+rVV10 single point on a slab in our DFT code, with a search for lower electronic states, 2 runs (96 to 103 atoms): 206 to 239 s each on 16 vCPUs (AMD EPYC).", "optB88-vdW single point on a slab in our DFT code, with a search for lower electronic states, 2 runs (96 to 103 atoms): 52 to 70 s each on 16 vCPUs (AMD EPYC).", "RPBE single point on a slab in our DFT code, with a search for lower electronic states, 2 runs (96 to 103 atoms): 39 to 52 s each on 16 vCPUs (AMD EPYC).", "rev-vdW-DF2 force constants of an adsorbate by finite differences in our DFT code, 2 runs (103 atoms): 329 to 477 s each on 16 vCPUs (AMD EPYC)."]}